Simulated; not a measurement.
{"formula": "Ca(VO)2(PO4)2", "space_group": "Fdd2", "property": "refractive index and optical absorption", "method": {"name": "r²SCAN+U by independent particles, moved to HSE06's gap, without excitons, local fields, phonons or spin–orbit coupling", "program": "dft", "known_error": "We have no test on magnets, and in our tests on 54 other crystals with direct gaps over 1.2 eV, it missed the refractive index measured below the gap by 3% on average."}, "notes": ["In a magnet one shift for all transitions is crude, and those within an ion's own shell, which colour many such crystals, are missing.", "The onsets share the error of HSE06's gap. In our tests on seven magnetic oxides of Ti or V, HSE06's gap was 0.9 to 2.2 eV wider than the measured one.", "The remaining notes are on the crystal's structure and ground state.", "r²SCAN+U can choose the wrong magnetic order, or give one to a crystal that really has none.", "A U can give moments to a compound with one d electron that really has none, as it does the metal SrVO₃, and VO₂, whose ions really pair."], "caution": "The crystal's structure or ground state is in some doubt; see the notes after the results.", "structure": {"cell": {"a": 11.671, "b": 15.824, "c": 7.207}, "sites": [["Ca", "8a", 0, 0, 0], ["V", "16b", 0.1112, 0.1186, 0.6063], ["P", "16b", 0.0004, 0.2077, 0.9951], ["O", "16b", 0.0006, 0.0831, 0.493], ["O", "16b", 0.0116, 0.1481, 0.8286], ["O", "16b", 0.0137, 0.3493, 0.6661], ["O", "16b", 0.1049, 0.2338, 0.4774], ["O", "16b", 0.108, 0.264, 0.012]], "relaxed_in": "r²SCAN+U (U = 1 eV on V)", "starting_structure": "a measured one from the Crystallography Open Database"}, "values": {"refractive_index_at_long_wavelengths": 1.9, "electronic_permittivity": 3.61, "refractive_index_at_589_nm": 1.94, "refractive_index_at_589_nm_by_polarisation": {"along a": 2.04, "along b": 1.85, "along c": 1.93}, "birefringence_at_long_wavelengths": 0.172, "birefringence_at_589_nm": 0.192, "abbe_number": 29, "onset_of_direct_absorption_at_1_per_μm_eV": 3.45, "onset_above_band_gap_eV": 0.18, "onset_of_direct_absorption_at_10_per_μm_eV": 4.83, "direct_absorption_at_589_nm_per_μm": 0, "efficiency_of_an_ideal_solar_cell_0.5_μm_thick_by_direct_absorption_percent": 1.3}, "ground_state": {"method": "r²SCAN+U", "program": "dft", "energy_above_hull_meV_per_atom": 0, "magnetic_order": "ferromagnetic", "kind_of_order_is_decided_in_this_method": false}, "notes_on_the_results": {"notes": ["Every transition is moved up by 1.60 eV, which makes the least direct gap 3.29 eV, as in HSE06. That is also its band gap, to within 0.02 eV.", "The transition across r²SCAN+U's least direct gap, at Γ, is forbidden or nearly so: its Kane energy 2|p|²/m is under 0.01 eV. The first transition at that point whose mean Kane energy is 1 eV or more lies 2.34 eV higher.", "Some polarisation reaches 1 per μm at 3.43 eV, and at 3.58 eV all of them do, a spread of 0.15 eV. By axis, it is first reached at 3.58 eV along a, 3.43 eV along b and 3.44 eV along c.", "Up to 10 eV, the mean ε₂, smoothed, has peaks of 0.18 at 3.6 eV, 3.1 at 5.8 eV, 3.6 at 6.8 eV and 2.7 at 8.8 eV.", "The remaining notes are on the crystal's structure and ground state.", "The magnetic order is undecided, since the lowest states are too close to rank with confidence.", "The gap depends on the order: in r²SCAN+U and on the same k-points, another state, with opposed spins and no net moment, has a gap that is 0.09 eV wider."]}, "run_times": {"this_property": ["HSE06 single point with band energies (30 atoms, 3×3×3 k-mesh, bands at 4 k-points, spin-polarised): 2.1 min on 16 vCPUs (AMD EPYC).", "r²SCAN+U single point with independent-particle optics, 2 runs (30 atoms, 135 k-points, spin-polarised): 98 s (1 k-point for the optics, 71 empty bands) and 16 min (108 empty bands) on 16 vCPUs (AMD EPYC).", "Together these used 5.1 vCPU-hours."]}}